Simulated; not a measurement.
{"formula": "C15H13N3O4", "space_group": "P2_1", "property": "refractive index and optical absorption", "method": {"name": "r²SCAN+rVV10 by independent particles, moved to HSE06's gap, without excitons, local fields, phonons or spin–orbit coupling", "program": "dft", "known_error": "In our tests on three crystals of molecules or rare-gas atoms the refractive index was 6 to 9% too high, partly because their relaxed cells are denser than the measured ones."}, "notes": ["Local fields, which are strong in a molecule or a molecular ion, would lower the index most along its bonds, and can halve the birefringence, though they hardly changed a carbonate's.", "The onsets rest on HSE06's gap, which is too narrow in such crystals, and leave out excitons, which lower a real edge and so take back much of that error, or reverse it. In our two tests, that gap lay 0.3 and 0.4 eV above the measured edge of absorption.", "Coordinates of k are in the reciprocal axes of the conventional cell."], "caution": "The crystal's structure or ground state is in some doubt; see the notes after the results.", "structure": {"cell": {"a": 6.694, "b": 4.797, "c": 20.485, "beta": 93.93}, "sites": [["C", "2a", 0.0301, -0.0168, 0.0711], ["C", "2a", 0.015, 0.971, 0.5853], ["C", "2a", 0.0524, 0.8431, 0.8521], ["C", "2a", 0.054, 0.8019, 0.6406], ["C", "2a", 0.0805, 0.0899, 0.3466], ["C", "2a", 0.1003, 0.6898, 0.909], ["C", "2a", 0.1262, 0.2876, 0.1842], ["C", "2a", 0.1533, 0.4268, 0.457], ["C", "2a", 0.2045, 0.9268, 0.1082], ["C", "2a", 0.2318, 0.8511, 0.6841], ["C", "2a", 0.2496, 0.0559, 0.3886], ["C", "2a", 0.256, 0.0783, 0.1654], ["C", "2a", 0.2894, 0.2193, 0.444], ["C", "2a", 0.3987, 0.9487, 0.9343], ["C", "2a", 0.4432, 1, 0.2034], ["H", "2a", 0.0099, 0.3687, 0.9735], ["H", "2a", 0.0546, 0.9587, 0.3039], ["H", "2a", 0.1201, 0.1353, 0.5758], ["H", "2a", 0.1516, 1.0038, 0.8359], ["H", "2a", 0.1618, 0.4075, 0.2284], ["H", "2a", 0.1798, 0.5561, 0.5002], ["H", "2a", 0.3036, 0.7638, 0.0935], ["H", "2a", 0.296, 1.0603, 0.6863], ["H", "2a", 0.3199, 0.1484, 0.9348], ["H", "2a", 0.4226, 0.1842, 0.4758], ["H", "2a", 0.459, 0.9207, 0.8867], ["H", "2a", 0.4857, 0.4089, 0.2359], ["H", "2a", 0.4809, 0.445, 0.0272], ["O", "2a", 0.2681, 0.7248, 0.9487], ["O", "2a", 0.3491, 0.6833, 0.3276], ["O", "2a", 0.456, 0.313, 0.5893], ["O", "2a", 0.4817, 0.2664, 0.8001], ["N", "2a", 0.3079, 0.6463, 0.7177], ["N", "2a", 0.391, 0.8364, 0.3743], ["N", "2a", 0.4723, 0.7049, 0.7573]], "relaxed_in": "r²SCAN+rVV10", "starting_structure": "a measured one from the Crystallography Open Database"}, "values": {"refractive_index_at_long_wavelengths": 1.87, "electronic_permittivity": 3.51, "refractive_index_at_589_nm": 1.98, "refractive_index_at_589_nm_by_polarisation": {"at 38° from c": 1.69, "along b": 1.87, "at 42° from a": 2.32}, "birefringence_at_long_wavelengths": 0.506, "birefringence_at_589_nm": 0.631, "abbe_number": null, "onset_of_direct_absorption_at_1_per_μm_eV": 2.67, "onset_above_band_gap_eV": 0.13, "onset_of_direct_absorption_at_10_per_μm_eV": 3.72, "direct_absorption_at_589_nm_per_μm": 0, "efficiency_of_an_ideal_solar_cell_0.5_μm_thick_by_direct_absorption_percent": 6.5}, "ground_state": {"method": "r²SCAN+rVV10", "program": "dft", "energy_above_hull_meV_per_atom": 341, "magnetic_order": "none"}, "notes_on_the_results": {"notes": ["Every transition is moved up by 0.80 eV, which makes the least direct gap 2.60 eV, as in HSE06. The band gap in HSE06 is 2.54 eV, and without phonons nothing is absorbed between the two.", "The transition across r²SCAN+rVV10's least direct gap, at the zone-boundary point k = (0.5, 0, 0), is weak: its Kane energy 2|p|²/m is 0.02 eV, as a mean over polarisations. The first transition at that point whose mean Kane energy is 1 eV or more lies 1.20 eV higher.", "Some polarisation reaches 1 per μm at 2.64 eV, and each has done so by 3.67 eV. But they don't all reach it at once until 3.85 eV.", "Up to 10 eV, the mean ε₂, smoothed by 0.1 eV, has 5 peaks, of which the lowest in energy and the most prominent are 0.32 at 2.8 eV, 0.37 at 3.1 eV, 6.9 at 3.9 eV and 3.7 at 5.4 eV.", "The mean index rises by 0.1214 from 656 to 486 nm, for an Abbe number of 8.0, which doesn't count, since the crystal absorbs at or near those wavelengths.", "Sunlight (AM1.5G) offers 5.7 mA/cm² above the band gap of 2.54 eV, of which a film 500 nm thick on a mirror, with no reflection at its front, absorbs 3.2 by direct transitions. With only the radiative loss of a perfect absorber with that gap, a film's efficiency would be 6.5%.", "The remaining notes are on the crystal's structure and ground state.", "Its volume ends 7% smaller than in the measured structure from which it began. The calculation leaves out thermal and zero-point expansion.", "In our tests on crystals of molecules, so narrow a gap in r²SCAN+rVV10 was typically 25 to 40% narrower than HSE06's, which may itself be too narrow."]}, "run_times": {"this_property": ["HSE06 single point with band energies (70 atoms, 18 k-points, bands at 6 k-points): 54 s on 32 vCPUs (Intel Xeon).", "r²SCAN+rVV10 single point with independent-particle optics (70 atoms, 24 k-points, 12-point k-mesh for the optics, 275 bands, k·p interpolation between the k-points): 55 s on 16 vCPUs (Intel Xeon).", "r²SCAN+rVV10 single point with independent-particle optics (70 atoms, 24 k-points, 1 k-point for the optics, 90 empty bands): 46 s on 16 vCPUs (Intel Xeon).", "Together these used 56 vCPU-minutes."]}}